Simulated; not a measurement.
{"property": "core-level binding energies and their shifts (XPS)", "surface": "hydroxylated α-Al₂O₃(1-102), with 4.1 terminal OH and 4.1 bridging OH per nm²", "species": "pyridine (pyridine), adsorbed whole. Its N is bonded to 1 Al of the surface.", "structure_from": "r²SCAN+rVV10 in our DFT code relaxed it, after a search with a learned potential. It's the lowest structure found in which the adsorbate stays whole, and its reactions, which may lead lower, weren't searched for. In that functional it lies at -1.63 eV from the clean slab and the free adsorbate.", "series": ["Core levels after adsorption of pyridine on hydroxylated Al₂O₃, changing its form and face", "Core levels after adsorption of pyridine on α-Al₂O₃(1-102), changing how the surface is ended"], "slab": "The slab was cut from the bulk crystal, with 3 layers of five planes, of which the lowest is held. Water was split on it, at places that were sought with the learned potential PET-MAD and ranked in r²SCAN+rVV10. Its back has the same ending, which is held too. Here its cell has 25 H, 100 O, 60 Al, 5 C and N in all, on 1.22 nm², which makes 0.82 of the added species per nm². The clean face is metastable, as a rearranged form of a slab of 180 atoms lies about 0.3 eV lower in r²SCAN+rVV10.", "definition": "A binding energy is the energy that takes one electron out of that atom's core shell, with the other electrons relaxed and the nuclei held, as in the main line of an X-ray photoelectron spectrum (XPS). It counts from the clean face's vacuum level, with the substrate's own lines held where they are on the clean face, as spectra are aligned in practice. A measured spectrum counts from the sample's Fermi level, and so lies several eV lower, so it's the distances between the lines here, the substrate's included, that compare with one. A shift is this line less the other, so that a positive one is a higher binding energy. Its initial-state part is the change in the depth of the shell's Kohn–Sham level without a hole, and its final-state part is the rest, which is negative where the hole is better screened. Satellites, multiplets and vibrations are left out.", "method": "Plane-wave PAW DFT in VASP 6.6.1, in r²SCAN, HSE06 and PBEsol, all on that one structure, with a cutoff of 450 eV, real-space projectors, Gaussian smearing of 0.05 eV, the Γ point, and the Coulomb kernel cut off across the vacuum. The PAW files are H, O, Al_GW, C and N_GW. Each energy is the difference of two self-consistent total energies, with and without the hole (ΔSCF). The hole is spherical and has no spin, and the rest of the core is frozen. The runs have no spin. The electron leaves the slab. Our own classical correction turns the thin slab, with a hole in every cell, into a thick solid with one hole. It treats the hole as a charge in a layered dielectric (after Komsa and Pasquarello, Phys. Rev. Lett. 110, 095505, 2013), whose permittivity is the slab's own answer to a field in r²SCAN. With a hole the bands' fillings are held, with few or no empty bands, so VASP's warnings of too few bands and of their order are expected. The energy is minimised until a step gains under 3 meV, or for at most 16 steps (twice, if those still gain over 30), in PBEsol from the ground state's orbitals, and then in each other functional from the last one's. That aims at the state which grows out of the ground state, though where the hole pulls an empty level down, electrons can drift into it. Charges are Bader's, from critic2, and count the hole's own. They're only a rough guide to a shift, since a hole makes its atom's basin swell, and the border between two atoms of one element moves easily. So a species' gain of Bader electrons overstates what the hole draws from the slab, most of all where its atom is bonded to the surface. A bond here is a distance within about 0.4 Å of the sum of two covalent radii.", "scale": "The calculation gives only differences, so each functional is made to match one measured line of each element, which no shift depends on: N 1s at 405.52 eV in NH3 gas (as given by Jana and Herbert, 2023); C 1s at 290.84 eV in CH4 gas (as given by Wang and Chong, 2025); Al 2p3/2 at 72.7 eV from the Fermi level in aluminium (as given by Preobrajenski et al., 2021), with HSE06 made to match r²SCAN on AlCl3 gas instead; O 1s at 539.9 eV in H2O gas (as given by Ozaki et al., 2016). ", "known_errors": "Our lab check was on OH, water and small molecules on oxides, half of them on TiO₂. r²SCAN missed 14 measured shifts between two lines of one element in one sample by 0.30 eV on average, or 11% of their mean size (HSE06 by 0.31 eV and PBEsol by 0.29 eV), and by 1.1 at most, and had the right sign in 14 of the 14 of 0.2 eV or more. It missed 4 distances between lines of unlike elements by 0.34 eV on average, or 0.16% (HSE06 by 0.26 eV and PBEsol by 0.53 eV), and by 0.5 at most. That met our own marks. The scale of Al is set in a metallic crystal, and carries over to other materials less well. On such scales r²SCAN's binding energies of gases were off from measurements by -0.1 to +0.1 eV for Sn, -1.2 to -0.3 eV for Ti, -1.1 to -0.3 eV for Cr, +0.3 to +0.4 eV for Fe and +0.2 to +0.9 eV for Co (at most 0.3%), and no other element was tested. A distance between such a line and another element's has that error too, and shifts between like compounds should be surer. On the molecules by which we chose the PAW files, r²SCAN's shifts differed on average from those of all-electron PySCF, whose whole core relaxes, by 0.04 eV for N (1%; 8 molecules; 0.02 eV in the final-state part alone), 0.05 eV for C (1%; 10 molecules; 0.03 eV in the final-state part alone), 0.15 eV for Al (6%; 6 molecules; 0.09 eV in the final-state part alone) and 0.03 eV for O (2%; 8 molecules; 0.05 eV in the final-state part alone). In tests on a few insulators and semiconductors, a line moved by 0.03 eV on average and 0.16 at most with the holes twice as far apart, at the same coverage (21 holes, in PBEsol); by 0.03 eV on average and 0.10 at most with a thicker slab (9 holes, in PBEsol); by 0.01 eV on average and 0.08 at most with a finer k-mesh (15 holes, in PBEsol); by 0.03 eV on average and 0.13 at most with a cutoff of 600 eV and exact projectors (9 holes, in r²SCAN). Between our thin slabs of one compound, the distance of the substrate's own lines from each other varies by up to about 0.4 eV (0.7 in SrTiO₃). No shift of a surface species from a free molecule was checked against measurements, and such a one also has the error of the face's vacuum level. The lines are for this coverage, and include the field of the species in the other cells. In three PBEsol tests outside metals, a quarter of the coverage moved a line by 0.14 to 0.37 eV, or 14 to 27% of the species' change to the vacuum level. A line also depends on its structure: bonds 0.02 Å shorter moved one molecule's Hf 4f by 0.22 eV.", "substrate": {"about": "Its own lines are of a hole on one atom near the clean slab's middle, which is only 6 Å under its outermost atoms, moved by their initial-state shifts to the mean of that element's atoms there.", "binding_energy_eV": {"Al 2p3/2": {"r²SCAN": 78.97, "HSE06": 78.89, "PBEsol": 78.68}, "O 1s": {"r²SCAN": 535.82, "HSE06": 535.76, "PBEsol": 535.87}}, "electronic_permittivity_in_the_slab's_middle_in_r²SCAN": 3.1, "change_of_the_vacuum_level_from_the_clean_face's_in_r²SCAN_eV": -0.72}, "lines": [{"line": "N 1s", "atom": "N1", "which_is": "N in pyridine, bonded to 2 C, and to Al of the surface", "atoms_like_it_with_itself": 1, "bond_lengths_ang": {"C": [1.34, 1.35], "surface Al": [2.03]}, "height_over_the_clean_face's_outermost_heavy_atom_ang": 0.4, "binding_energy_eV": {"r²SCAN": 404.65, "HSE06": 404.71, "PBEsol": 404.67}, "shifts": [{"from": "free pyridine's N bonded to 2 C", "eV": {"r²SCAN": 0.07, "HSE06": 0.1, "PBEsol": -0.01}, "initial-state_part_in_r²SCAN_eV": 1.31, "final-state_part_in_r²SCAN_eV": -1.24}], "in_r²SCAN": {"bader_charge_without_and_with_the_hole_e": [-1.45, -1.27], "species'_gain_of_bader_electrons_with_the_hole": 0.17, "correction_for_the_hole's_images_already_included_eV": 3.15}}, {"line": "C 1s", "atom": "C2", "which_is": "C in pyridine, bonded to H, N and C", "atoms_like_it_with_itself": 2, "bond_lengths_ang": {"H": [1.08], "N": [1.34], "C": [1.39]}, "height_over_the_clean_face's_outermost_heavy_atom_ang": 1.0, "binding_energy_eV": {"r²SCAN": 290.71, "HSE06": 290.81, "PBEsol": 290.67}, "shifts": [{"from": "free pyridine's C bonded to H, N and C", "eV": {"r²SCAN": -0.63, "HSE06": -0.58, "PBEsol": -0.72}, "initial-state_part_in_r²SCAN_eV": 0.47, "final-state_part_in_r²SCAN_eV": -1.1}], "in_r²SCAN": {"bader_charge_without_and_with_the_hole_e": [0.53, -0.68], "species'_gain_of_bader_electrons_with_the_hole": 0.13, "range_of_the_like_atoms'_initial-state_shifts_from_this_one_eV": [0.0, 0.12], "correction_for_the_hole's_images_already_included_eV": 3.2}}, {"line": "C 1s", "atom": "C3", "which_is": "C in pyridine, bonded to H and 2 C", "atoms_like_it_with_itself": 2, "bond_lengths_ang": {"H": [1.08], "C": [1.38, 1.39]}, "height_over_the_clean_face's_outermost_heavy_atom_ang": 2.4, "binding_energy_eV": {"r²SCAN": 290.1, "HSE06": 290.17, "PBEsol": 290.12}, "shifts": [{"from": "free pyridine's C bonded to H and 2 C (the mean of 2 such atoms, at 290.70 eV in r²SCAN)", "eV": {"r²SCAN": -0.6, "HSE06": -0.57, "PBEsol": -0.69}, "initial-state_part_in_r²SCAN_eV": 0.38, "final-state_part_in_r²SCAN_eV": -0.98}], "in_r²SCAN": {"bader_charge_without_and_with_the_hole_e": [-0.02, -1.24], "species'_gain_of_bader_electrons_with_the_hole": 0.14, "range_of_the_like_atoms'_initial-state_shifts_from_this_one_eV": [0.0, 0.1], "correction_for_the_hole's_images_already_included_eV": 3.26}}, {"line": "C 1s", "atom": "C4", "which_is": "C in pyridine, bonded to H and 2 C", "atoms_like_it_with_itself": 1, "bond_lengths_ang": {"H": [1.08], "C": [1.38, 1.39]}, "height_over_the_clean_face's_outermost_heavy_atom_ang": 3.2, "binding_energy_eV": {"r²SCAN": 290.61, "HSE06": 290.72, "PBEsol": 290.57}, "shifts": [{"from": "free pyridine's C bonded to H and 2 C (the one at 291.01 eV in r²SCAN, 1.39 and 1.39 Å from its heavy neighbours)", "eV": {"r²SCAN": -0.4, "HSE06": -0.34, "PBEsol": -0.51}, "initial-state_part_in_r²SCAN_eV": 0.58, "final-state_part_in_r²SCAN_eV": -0.98}], "in_r²SCAN": {"bader_charge_without_and_with_the_hole_e": [-0.04, -1.23], "species'_gain_of_bader_electrons_with_the_hole": 0.15, "correction_for_the_hole's_images_already_included_eV": 3.3}}, {"line": "Al 2p3/2", "atom": "Al5", "which_is": "surface Al bonded to 5 O, and to N of the species", "atoms_like_it_with_itself": 1, "bond_lengths_ang": {"O": [1.79, 1.88, 1.97, 1.99, 2.03], "species N": [2.03]}, "height_over_the_clean_face's_outermost_heavy_atom_ang": -1.6, "binding_energy_eV": {"r²SCAN": 79.07, "HSE06": 79.03, "PBEsol": 78.78}, "shifts": [{"from": "the substrate's own line", "eV": {"r²SCAN": 0.11, "HSE06": 0.14, "PBEsol": 0.11}, "initial-state_part_in_r²SCAN_eV": 0.07, "final-state_part_in_r²SCAN_eV": 0.04}], "in_r²SCAN": {"bader_charge_without_and_with_the_hole_e": [2.5, 2.92], "correction_for_the_hole's_images_already_included_eV": 2.85}}], "agreement_of_the_functionals": {"shifts_whose_sign_they_agree_on": 4, "shifts_whose_sign_they_disagree_on": 0, "other_shifts_within_0.1_eV_of_zero_in_one_or_more": 1, "their_mean_span": "0.12 eV, or 32% of the shifts' mean size"}, "clean_face's_top_atoms'_binding_energies_in_r²SCAN_eV": ["Al bonded to 6 O, 1.5 Å deep: 79.19", "Al bonded to 5 O, 1.8 Å deep: 79.44", "Al bonded to 6 O, 3.1 Å deep: 79.00"], "structure": {"about": "In Å, with z along the outward normal. The atoms with lines are numbered, and the rest of the species and the slab's nearest atoms follow.", "cell_ang": [[10.798, 0.0, 0.0], [0.674, 11.272, 0.0], [0.0, 0.0, 27.0]], "atoms": ["N1 0.00 0.00 0.00", "C2 1.07 -0.55 0.58", "C3 1.18 -0.68 1.96", "C4 0.14 -0.25 2.76", "Al5 -0.34 0.14 -2.00", "C -1.02 0.41 0.78", "C -0.99 0.30 2.16", "H 0.19 -0.34 3.84", "H 2.07 -1.12 2.38", "H 1.86 -0.87 -0.09", "H -1.87 0.81 0.25", "H -1.84 0.64 2.74", "O -1.35 1.60 -1.80", "O 1.19 0.94 -2.72", "O -1.82 -1.12 -1.71", "O 0.44 -1.57 -2.68", "O 2.91 -0.68 -1.80", "O -1.15 0.03 -3.86", "H -1.49 -1.79 -1.05", "H -2.00 3.51 0.33", "Al -1.36 -1.85 -3.52", "Al -2.20 1.51 -3.47", "O 2.34 1.81 -0.40", "Al 1.92 -0.72 -3.46", "O -0.24 -2.86 -0.38", "O -4.35 -0.45 -0.42", "O 2.41 -3.33 -1.69", "Al 2.97 1.19 -1.96", "H 1.06 2.80 -1.04", "Al 3.81 -2.12 -2.27", "Al 1.05 2.60 -3.55", "H -4.52 -1.09 0.27", "O -0.74 2.77 -3.89", "H 2.97 2.24 0.18", "O -1.92 4.09 -0.42", "Al 0.51 -3.35 -1.93"]}, "run_times": ["the ground state of a slab in VASP, in PBEsol and then r²SCAN and then HSE06, with its answer to a field (191 atoms): 1,426 s on 16 vCPUs (Intel Xeon).", "a core hole of a slab in VASP, in PBEsol and then r²SCAN and then HSE06, 5 runs (191 atoms): 1,045 to 1,778 s each on 16 vCPUs (AMD EPYC, Intel Xeon)."]}